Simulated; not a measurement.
{"subject": "4H-SiC with N on 1.56% of the C sites (7.6×10²⁰ cm⁻³)", "series": ["Dopants on 1.56% of the C sites of 4H-SiC (7.6×10²⁰ cm⁻³)", "N on C in 4H-SiC"], "host": {"name": "4H-SiC", "space_group": "P6_3mc", "conventional_vectors_ang": {"a": [1.539, -2.665, 0.0], "b": [-3.078, 0.0, 0.0], "c": [0.0, 0.0, -10.077]}, "about": "Its lattice was relaxed beforehand in our DFT code, with r²SCAN.", "conduction_edge_at": "M", "valence_edge_at": "Γ"}, "cell": {"about": "One neutral dopant in a periodic cell with the undoped lattice, so the dopants form an ordered array, all of them substitutional, with no pairs, clusters or compensating defects. It doesn't show whether so much can be dissolved, or how much of it would be active in a real sample. In particular, one neutral dopant can't form a negative DX centre by taking another's electron.", "formula": "Si64C63N", "nearest_dopants_apart_ang": 10.1, "vectors_ang": [[0.0, 0.0, 10.077], [12.311, 0.0, 0.0], [-6.156, 10.662, 0.0]]}, "structure": {"method": "r²SCAN in VASP 6.6.1 (our patched build), on a k-mesh of 3×3×3, through Γ, with our own optimiser. PBEsol first relaxed 12 starts with no symmetry in a cell of 72 atoms: the dopant on each of the 2 distinct sites, and on the best one or two, with its neighbours moved out or in, with a bond broken in either of two ways, and shaken. r²SCAN then relaxed the lowest few there, each with the symmetry that it nearly had, and the best once more with no symmetry and a bond stretched. The lowest, and up to three others that might be lower at this concentration, were then relaxed in this cell. A form with less symmetry is taken only if it's lower by about 0.03 eV. In r²SCAN, a dopant whose valence differs from the replaced atom's began with a moment, and unless one is given lost it, or was lower without it. A hybrid's own relaxation, which wasn't run, might trap a carrier that this leaves free.", "site": "C 2a, beside 4 Si (quasi-cubic)", "point_group": "3m", "keeps_the_site's_symmetry": true, "dopant's_move_ang": 0.0, "bonds_ang": ["Si 1.913", "Si 1.914", "Si 1.914", "Si 1.914"], "the_replaced_atom's_bonds_ang": ["Si 1.886", "Si 1.886", "Si 1.886", "Si 1.889"], "atoms_near_the_dopant_ang": ["N 0.000 0.000 0.000", "Si 0.000 0.000 -1.913", "Si -1.562 -0.902 0.641", "Si 1.562 -0.902 0.641", "Si 0.000 1.804 0.641", "C 0.000 -1.770 -2.495", "C -1.533 0.885 -2.495", "C 1.533 0.885 -2.495", "C -1.534 2.650 -0.001", "C 1.528 -2.653 -0.001", "C 3.062 0.003 -0.001", "C 1.534 2.650 -0.001", "C -3.062 0.003 -0.001", "C -1.528 -2.653 -0.001", "C -1.529 -0.883 2.515", "C 1.529 -0.883 2.515", "C 0.000 1.766 2.515", "Si 0.000 0.000 3.160", "Si -3.082 1.780 0.631", "Si 0.000 -3.559 0.631", "Si 3.082 1.780 0.631", "Si -1.541 2.669 -1.889", "Si 1.541 -2.669 -1.889", "Si 3.082 0.000 -1.889", "Si 1.541 2.669 -1.889", "Si -3.082 0.000 -1.889", "Si -1.541 -2.669 -1.889"], "other_forms": [{"energy_over_it_eV": 0.01, "site": "C 2b, beside 4 Si (hexagonal)", "point_group": "3m", "keeps_the_site's_symmetry": true, "dopant's_move_ang": 0.0, "bonds_ang": ["Si 1.912", "Si 1.912", "Si 1.912", "Si 1.916"]}], "notes": ["Another site or form lies close, and the other methods might prefer it."]}, "lattice_strain": {"method": "r²SCAN in VASP 6.6.1 (our patched build): the doped cell's stress, less the undoped cell's and corrected for the plane waves' cutoff and the forces left on its atoms, over the host's stiffness. This is the strain that would free the cell, to first order, averaged over the dopant's orientations. It includes the free carriers' own effect. The bands below are at the undoped lattice, and the gap's further change is the undoped host's under this strain, in r²SCAN.", "known_error": "Against measured lattices, for 17 dopants in Si, Ge, diamond, GaAs, GaSb and two oxides, the median error in the strain over the dopants' density was 0.25 Å³, or 9%, with every sign right, which passed our check. In those oxides, Nb's in SrTiO₃ was 1% too large, and Sn's in In₂O₃ 37% too small. It has no layered host.", "mean_linear_strain_percent": -0.051, "by_axis_percent": {"across c": -0.061, "along c": -0.032}, "linear_strain_over_the_dopants'_density_ang3": -0.68, "gap's_further_change_eV": -0.001}, "bands": {"method": "Each method is a self-consistent run in VASP 6.6.1 (our patched build) on the structure above, with a Gaussian smearing of 0.08 eV and no spin–orbit coupling. Our own script unfolds its orbitals by projecting them on the host's Bloch states. A doped cell's band edge is where most of the weight of the host's edge state has gone, so the dopant's own states may lie in the gap beyond it. Where the dopant splits degenerate states, an edge or valley is the mean of those that fold onto one k-point of the cell. Changes are from the same cell with no dopant, and an edge's own shift is against the mean potential at the cores of the host's atoms beyond the dopant's neighbours. A share on an atom is that of the weight within all the atoms' spheres. Carriers count as free where over half of their orbital (or 35%, if that gives a whole number of them) lies on the host's few states nearest the edge, or nearly all on its nearest dozen, and the edge itself holds some. Two filled orbitals that share one such state evenly count as one. The plane waves reach 430 eV, with the PAW files C_GW, N_GW and Si_GW. The undoped host's Fermi surface for that many carriers comes from fine k-meshes of its primitive cell, in the same method, at 0 K, and gives the rigid bands' values. The unfolded band's shift and slope at 2 pairs of k-points then give the values with the dopant, and those with the same carriers in a uniform background in its place. Those points lie away from the array's Bragg planes, on HSE06's surface for the nearest of 0.5, 1, 2 or 3 carriers in the cell. An ordered array also slows an orbital just by mixing in the host's states that it folds nearby, as a random alloy wouldn't. So the slope is divided by that which the same mixture of up to 14 of the nearest would have in the rigid bands. The Fermi level and the edges keep the array's repulsion between those states, except among nearly level ones, whose mean is taken. The optical mass is ne²/ε₀ωp², with ωp unscreened, so a measured plasma edge lies lower by about √ε∞. It has no enhancement by phonons. None of these functionals has the carriers' dynamical screening, which narrows a real doped crystal's gap, and only the hybrid has part of their exchange. The array folds host states near the conduction edge onto each other, and the dopant's self-consistent potential mixes them. The scattering potential is the root-mean-square matrix element between those that first become nearly level, about 0.00 eV from the edge and 1.18 Å⁻¹ apart, times the cell's volume. Where a second band is nearly level at the same wavevector, the mean includes the element with it too, which may be zero by symmetry. In the Born approximation the rate of scattering between them goes as its square. It isn't a mobility, and says nothing of scattering between other states. It's left out where the dopant mixes them strongly with further levels.", "known_error": "The masses missed our check against measured plasma energies: for 10 pairs of host and dopant, HSE06's median error was 32%, and the meta-GGAs' 19 to 34%. In HSE06, Mo in In₂O₃ got no mass, and counts as a miss. P in Ge was within 1%, Sn in In₂O₃ about 10% too light, C in GaAs 45% too heavy, and Nb in SrTiO₃ 65% too light. Two labs' masses for Al in ZnO themselves differ by a factor of 1.8. The rise of the absorption edge, or of the Fermi level over the valence edge, missed our check: for 10 donors in oxides and GaN, HSE06's was always above the measured one, by a median of 0.24 eV, or 82%, and the meta-GGAs' by 0.23 to 0.29 eV. It had the right order in 39 of the 41 pairs of one lab's samples that differ by over 0.05 eV. The gap's narrowing by carriers missed our check: for Si in β-Ga₂O₃ and Zn in GaAs, HSE06 gave only about 12% of that inferred from measurements, and the meta-GGAs about 5%. In our tests on F in ZnO and Al in Si, a cutoff of 620 eV with finer grids moved the meta-GGAs' change of gap, Fermi level and mass by at most 1%. For Al in 54 atoms of Si, a finer k-mesh moved HSE06's by 3%, 1% and under 1%. The array's shape matters. For 147 dopants in two shapes of cell, scaled to one concentration, r²SCAN's change of gap differed by a median of 0.012 eV (28% of it), and for one in ten by over 0.04 eV, or more than its own size. Between two shapes of cell, for 120 donors and acceptors in r²SCAN, the dopant's effect on the Fermi level differed by a median of 0.006 eV (2% of its depth), and for one in ten by over 0.04 eV (9%). Its effect on the mass differed by under 4% of the mass for nine in ten.", "HSE06, a screened hybrid": {"k_mesh": "2×2×2, shifted off Γ", "spin": "It was run without spin.", "outcome": "Each dopant gives 1 free electron to the host's conduction band, or 7.6×10²⁰ cm⁻³.", "undoped_gap_eV": 3.136, "gap_change_eV": -0.075, "conduction_edge": {"shift_eV": -0.101, "weight_kept_percent": 94, "on_the_dopant_percent": 1.9, "split_between": [{"shift_eV": -0.294, "weight_percent": 28}, {"shift_eV": -0.019, "weight_percent": 66}]}, "valence_edge": {"shift_eV": -0.026, "weight_kept_percent": 97, "on_the_dopant_percent": 0.4}, "free_electrons": {"with_the_dopant": {"fermi_level_above_the_conduction_edge_eV": 0.29, "fermi_level_above_the_valence_edge_eV": 3.351, "optical_mass_in_electron_masses": 0.408, "unscreened_plasma_energy_eV": 1.6}, "undoped_in_a_uniform_background": {"gap_change_eV": -0.026, "fermi_level_above_the_conduction_edge_eV": 0.291, "optical_mass_in_electron_masses": 0.407, "unscreened_plasma_energy_eV": 1.6}, "undoped_with_rigid_bands": {"fermi_level_above_the_conduction_edge_eV": 0.288, "optical_mass_in_electron_masses": 0.411, "optical_mass_by_axis": {"across c": 0.364, "along c": 0.557}, "unscreened_plasma_energy_eV": 1.59, "states_at_the_fermi_level_per_eV_cm3": 5.6e+21}}, "band_at_the_fermi_surface": {"slope_over_the_undoped_band's": 1.01, "at_each_pair_of_k_points": [1.0, 1.01], "with_only_the_seven_nearest_put_down_to_the_array": 1.01, "with_the_array's_own_slowing": 1.01, "weight_kept_percent": 96, "on_the_dopant_percent": 3.6, "mostly_in_its_shell": "s", "on_the_replaced_atom_when_undoped_percent": 0.7}, "scattering_potential_for_electrons_eV_ang3": 120.0, "notes": ["The dopant's effect on the Fermi level's depth is uncertain, as another method's note shows."]}, "r²SCAN, a meta-GGA": {"k_mesh": "4×4×4, shifted off Γ", "spin": "It was run without spin.", "outcome": "Each dopant gives 1 free electron to the host's conduction band, or 7.6×10²⁰ cm⁻³.", "undoped_gap_eV": 2.605, "gap_change_eV": -0.056, "conduction_edge": {"shift_eV": -0.082, "weight_kept_percent": 95, "on_the_dopant_percent": 1.9, "split_between": [{"shift_eV": -0.25, "weight_percent": 29}, {"shift_eV": -0.01, "weight_percent": 66}]}, "valence_edge": {"shift_eV": -0.026, "weight_kept_percent": 97, "on_the_dopant_percent": 0.4}, "free_electrons": {"with_the_dopant": {"fermi_level_above_the_conduction_edge_eV": 0.29, "fermi_level_above_the_valence_edge_eV": 2.838, "optical_mass_in_electron_masses": 0.421, "unscreened_plasma_energy_eV": 1.57}, "undoped_in_a_uniform_background": {"gap_change_eV": -0.006, "fermi_level_above_the_conduction_edge_eV": 0.29, "optical_mass_in_electron_masses": 0.419, "unscreened_plasma_energy_eV": 1.58}, "undoped_with_rigid_bands": {"fermi_level_above_the_conduction_edge_eV": 0.29, "optical_mass_in_electron_masses": 0.419, "optical_mass_by_axis": {"across c": 0.374, "along c": 0.554}, "unscreened_plasma_energy_eV": 1.58, "states_at_the_fermi_level_per_eV_cm3": 5.7e+21}, "rigid_bands'_change_with_spin_orbit_coupling": {"fermi_level's_depth_eV": 0.0, "optical_mass_percent": 0}}, "band_at_the_fermi_surface": {"slope_over_the_undoped_band's": 1.0, "at_each_pair_of_k_points": [0.99, 1.0], "with_only_the_seven_nearest_put_down_to_the_array": 1.0, "with_the_array's_own_slowing": 1.0, "weight_kept_percent": 96, "on_the_dopant_percent": 3.7, "mostly_in_its_shell": "s", "on_the_replaced_atom_when_undoped_percent": 0.7}, "scattering_potential_for_electrons_eV_ang3": 100.0, "notes": ["The dopant's effect on the Fermi level's depth is uncertain, as another method's note shows."]}, "TASK, a meta-GGA made for band gaps": {"k_mesh": "4×4×4, shifted off Γ", "spin": "It was run without spin.", "outcome": "Each dopant gives 1 free electron to the host's conduction band, or 7.6×10²⁰ cm⁻³.", "undoped_gap_eV": 2.955, "gap_change_eV": -0.064, "conduction_edge": {"shift_eV": -0.092, "weight_kept_percent": 96, "on_the_dopant_percent": 1.8, "split_between": [{"shift_eV": -0.262, "weight_percent": 29}, {"shift_eV": -0.017, "weight_percent": 66}]}, "valence_edge": {"shift_eV": -0.028, "weight_kept_percent": 97, "on_the_dopant_percent": 0.3}, "free_electrons": {"with_the_dopant": {"fermi_level_above_the_conduction_edge_eV": 0.333, "fermi_level_above_the_valence_edge_eV": 3.224, "optical_mass_in_electron_masses": 0.403, "unscreened_plasma_energy_eV": 1.61}, "undoped_in_a_uniform_background": {"gap_change_eV": -0.02, "fermi_level_above_the_conduction_edge_eV": 0.337, "optical_mass_in_electron_masses": 0.406, "unscreened_plasma_energy_eV": 1.6}, "undoped_with_rigid_bands": {"fermi_level_above_the_conduction_edge_eV": 0.336, "optical_mass_in_electron_masses": 0.406, "optical_mass_by_axis": {"across c": 0.372, "along c": 0.494}, "unscreened_plasma_energy_eV": 1.6, "states_at_the_fermi_level_per_eV_cm3": 5.2e+21}}, "band_at_the_fermi_surface": {"slope_over_the_undoped_band's": 1.01, "at_each_pair_of_k_points": [0.98, 1.02], "with_only_the_seven_nearest_put_down_to_the_array": 1.01, "with_the_array's_own_slowing": 1.01, "weight_kept_percent": 96, "on_the_dopant_percent": 3.4, "mostly_in_its_shell": "s", "on_the_replaced_atom_when_undoped_percent": 0.8}, "scattering_potential_for_electrons_eV_ang3": 110.0, "notes": ["The dopant's effect on the Fermi level's depth is uncertain. Against the uniform background it's -0.00 eV by the sampled k-points, but +0.03 eV by the two cells' own k-meshes, of a depth of 0.33 eV."]}, "LAK, a meta-GGA made for gaps and bonding": {"k_mesh": "4×4×4, shifted off Γ", "spin": "It was run without spin.", "outcome": "Each dopant gives 1 free electron to the host's conduction band, or 7.6×10²⁰ cm⁻³.", "undoped_gap_eV": 3.008, "gap_change_eV": -0.067, "conduction_edge": {"shift_eV": -0.093, "weight_kept_percent": 94, "on_the_dopant_percent": 1.9, "split_between": [{"shift_eV": -0.276, "weight_percent": 28}, {"shift_eV": -0.015, "weight_percent": 66}]}, "valence_edge": {"shift_eV": -0.026, "weight_kept_percent": 97, "on_the_dopant_percent": 0.4}, "free_electrons": {"with_the_dopant": {"fermi_level_above_the_conduction_edge_eV": 0.284, "fermi_level_above_the_valence_edge_eV": 3.225, "optical_mass_in_electron_masses": 0.434, "unscreened_plasma_energy_eV": 1.55}, "undoped_in_a_uniform_background": {"gap_change_eV": -0.019, "fermi_level_above_the_conduction_edge_eV": 0.285, "optical_mass_in_electron_masses": 0.43, "unscreened_plasma_energy_eV": 1.56}, "undoped_with_rigid_bands": {"fermi_level_above_the_conduction_edge_eV": 0.284, "optical_mass_in_electron_masses": 0.432, "optical_mass_by_axis": {"across c": 0.387, "along c": 0.563}, "unscreened_plasma_energy_eV": 1.55, "states_at_the_fermi_level_per_eV_cm3": 5.8e+21}}, "band_at_the_fermi_surface": {"slope_over_the_undoped_band's": 1.0, "at_each_pair_of_k_points": [0.98, 1.01], "with_only_the_seven_nearest_put_down_to_the_array": 1.0, "with_the_array's_own_slowing": 1.0, "weight_kept_percent": 96, "on_the_dopant_percent": 3.5, "mostly_in_its_shell": "s", "on_the_replaced_atom_when_undoped_percent": 0.7}, "scattering_potential_for_electrons_eV_ang3": 110.0, "notes": ["The dopant's effect on the Fermi level's depth is uncertain, as another method's note shows."]}, "agreement": "The methods agree on the number of free carriers. At the undoped lattice the gap narrows in HSE06, r²SCAN, TASK and LAK. Against the rigid bands', the optical mass changes by no more than 8% in HSE06, r²SCAN, TASK and LAK."}, "run_times": ["PBEsol relaxation of a doped cell in VASP, 12 runs (72 atoms): 187 to 567 s each on 8 vCPUs (AMD EPYC, Intel Xeon).", "r²SCAN relaxation of a doped cell in VASP, 5 runs (72 to 128 atoms): 398 to 1,797 s each on 32 vCPUs (AMD EPYC, Intel Xeon).", "r²SCAN bands of the doped cell in VASP (128 atoms): 712 s on 32 vCPUs (AMD EPYC).", "r²SCAN stress of the doped cell in VASP (128 atoms): 1,201 s on 32 vCPUs (AMD EPYC).", "r²SCAN stress of the undoped cell in VASP (128 atoms): 677 s on 32 vCPUs (AMD EPYC).", "r²SCAN bands of the undoped cell in VASP (128 atoms): 882 s on 32 vCPUs (AMD EPYC).", "r²SCAN bands of the undoped cell with carriers in a uniform background in VASP (128 atoms): 900 s on 32 vCPUs (AMD EPYC).", "TASK bands of the doped cell in VASP (128 atoms): 1,199 s on 32 vCPUs (AMD EPYC).", "TASK bands of the undoped cell in VASP (128 atoms): 765 s on 32 vCPUs (AMD EPYC).", "TASK bands of the undoped cell with carriers in a uniform background in VASP (128 atoms): 817 s on 32 vCPUs (AMD EPYC).", "LAK bands of the doped cell in VASP (128 atoms): 925 s on 32 vCPUs (AMD EPYC).", "LAK bands of the undoped cell in VASP (128 atoms): 744 s on 32 vCPUs (Intel Xeon).", "LAK bands of the undoped cell with carriers in a uniform background in VASP (128 atoms): 855 s on 32 vCPUs (AMD EPYC).", "HSE06 bands of the doped cell in VASP (128 atoms): 7,180 s on 32 vCPUs (AMD EPYC).", "HSE06 bands of the undoped cell in VASP (128 atoms): 5,577 s on 32 vCPUs (AMD EPYC).", "HSE06 bands of the undoped cell with carriers in a uniform background in VASP (128 atoms): 6,717 s on 32 vCPUs (AMD EPYC)."]}